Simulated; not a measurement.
{"formula": "Na2CuV2O4F6·2H2O", "space_group": "P2_1/c", "property": "band gap", "method": {"name": "HSE06, without phonons or spin–orbit coupling", "program": "dft", "known_error": "In our tests on nine magnetic oxides of copper, HSE06's gap was always wider than the measured one, by 1.4 eV on average."}, "notes": ["The least direct gap is taken within one spin.", "Excitations within a partly filled d shell can absorb light far below this gap.", "Coordinates of k are in the reciprocal axes of the conventional cell.", "The remaining notes are on the crystal's structure and ground state.", "r²SCAN can choose the wrong magnetic order, or give one to a crystal that really has none."], "caution": "The crystal's structure or ground state is in some doubt; see the notes after the results.", "values": {"band_gap_eV": 4.0, "gap_type": "indirect", "valence_top_at": "zone-boundary point k = (0.5, 0.5, 0.5)", "conduction_bottom_at": "zone-boundary point k = (0.5, 0, 0)", "least_direct_gap_eV": 4.09, "least_direct_gap_at": "zone-boundary point k = (0.5, 0.5, 0.5)", "sizes_of_the_largest_moments_within_atomic_spheres_μB": {"Cu": 0.78}}, "structure": {"cell": {"a": 8.105, "b": 5.248, "c": 10.224, "beta": 88.71}, "sites": [["Na", "4e", 0.4498, 0.0427, 0.836], ["Cu", "2a", 0, 0, 0], ["V", "4e", 0.2881, 0.5478, 0.995], ["O", "4e", 0.0413, 0.5845, 0.6909], ["O", "4e", 0.1379, 0.1355, 0.5362], ["O", "4e", 0.2021, 0.6729, 0.4516], ["H", "4e", -0.0143, 0.567, 0.2575], ["H", "4e", 0.1594, 0.6116, 0.7026], ["F", "4e", 0.3285, 0.0739, 0.3259], ["F", "4e", 0.3351, 0.6617, 0.1654], ["F", "4e", 0.4676, 0.2181, 0.5385]], "relaxed_in": "r²SCAN", "starting_structure": "a calculated one from the Materials Project"}, "ground_state": {"method": "r²SCAN", "program": "dft", "energy_above_hull_meV_per_atom": 0, "band_gap_eV": 1.29, "magnetic_order": "ferromagnetic", "kind_of_order_is_decided_in_this_method": false}, "notes_on_the_results": {"notes": ["Both edges belong to the minority spin.", "The remaining notes are on the crystal's structure and ground state.", "The magnetic order is undecided, since the lowest states are too close to rank with confidence."]}, "run_times": {"this_property": ["HSE06 single point with band energies (42 atoms, 18 k-points, bands at 7 k-points, spin-polarised): 97 s on 16 vCPUs (AMD EPYC)."]}}